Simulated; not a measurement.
{"formula": "NaFeCr2O8", "space_group": "C2/m", "property": "relaxed structure and formation energy", "method": {"name": "r²SCAN+U (U = 2.5 eV on Fe and 1 eV on Cr)", "program": "dft", "known_error": "On oxides and halides with a U in our tests, it missed measured formation enthalpies by 0.03 eV per atom and volumes by 1% on average. Its competing phases and elements may have used any of our builds. Put on one zero, their energies agreed within 0.13 meV per atom in nine of ten, but about one magnetic run in fifty ended in another state."}, "notes": ["The hull is built from a list of measured and predicted phases of these elements, in the same method. Most of those were relaxed by a learned potential and then loosely by DFT, which in a few left the potential's cell as it was.", "The energies of the metals with a U, and of O₂, F₂ and Cl₂, each have a shift that is fitted to measured formation enthalpies.", "A label such as O1 counts that element's sites, in the structure's order.", "Through its 6 O, Na shares edges with 2 Fe, and corners with 6 Cr. Through its 6 O, Fe shares edges with 2 Na, and corners with 6 Cr. Through its 4 O, Cr shares corners with 3 Na and 3 Fe.", "The formation energy is relative to bcc Na, Fe's fitted energy, Cr's fitted energy and O₂'s fitted energy.", "Our list of phases has no other structure of this formula, so none was compared.", "The relaxed crystal is itself among the listed phases, one from the Materials Project.", "Its gap is called direct or indirect in the zone of the magnetic cell, which is twice as large as the crystal's primitive cell and folds its bands.", "In our tests on oxides, the gap in r²SCAN with a U missed measured ones by 0.5 eV on average, and was about as often too wide as too narrow.", "r²SCAN+U can choose the wrong magnetic order, or give one to a crystal that really has none."], "structure": {"cell": {"a": 8.524, "b": 5.512, "c": 6.829, "beta": 90.19}, "sites": [["Na", "2a", 0, 0, 0], ["Fe", "2c", 0, 0, 0.5], ["Cr", "4i", 0.3609, 0, 0.729], ["O", "4i", 0.2296, 0, 0.5538], ["O", "4i", 0.2781, 0, 0.9368], ["O", "8j", 0.0286, 0.2501, 0.2907]], "relaxed_in": "r²SCAN+U (U = 2.5 eV on Fe and 1 eV on Cr)", "before_relaxation": {"source": "a calculated one from the Materials Project", "space_group": "C2/m", "cell": {"a": 8.481, "b": 5.493, "c": 7.176, "beta": 92.41}, "sites": [["Na", "2a", 0, 0, 0], ["Fe", "2c", 0, 0, 0.5], ["Cr", "4i", 0.3682, 0, 0.7115], ["O", "4i", 0.2268, 0, 0.5451], ["O", "4i", 0.2931, 0, 0.9144], ["O", "8j", 0.0184, 0.2446, 0.305]]}}, "values": {"formation_energy_eV_per_atom": -1.766, "energy_above_hull_meV_per_atom": 0, "band_gap_eV": 2.18, "gap_is_direct": true, "least_direct_gap_eV": 2.18, "density_g_per_cm3": 3.22, "volume_Å3_per_atom": 13.37, "magnetic_order": "antiferromagnetic", "kind_of_order_is_decided_in_this_method": true, "net_moment_μB_per_formula_unit": 0.0, "dimensions_of_bonding": 3, "is_polar": false, "nearest_neighbours_Å": {"Cr–O": 1.59, "Fe–O": 1.99, "Na–O": 2.41}, "neighbours": {"Na": "6 O (2 at 2.41 and 4 at 2.43 Å) [NaO₆ octahedron, angles 69 to 111°]", "Fe": "6 O (2 at 1.99 and 4 at 2.00 Å) [FeO₆ octahedron]", "Cr": "4 O (1 at 1.59, 1 at 1.64 and 2 at 1.67 Å) [CrO₄ tetrahedron]", "O1": "1 Cr at 1.64 Å and 1 Fe at 1.99 Å (Cr–O–Fe 144°)", "O2": "1 Cr at 1.59 Å and 1 Na at 2.41 Å", "O3": "1 Cr at 1.67 Å, 1 Fe at 2.00 Å (Cr–O–Fe 134°) and 1 Na at 2.43 Å"}, "shortest_distances_of_other_pairs_Å": {"Fe–Cr": 3.38, "Na–Fe": 3.41, "Na–Cr": 3.52, "Cr–Cr": 3.93}, "lowest_mixture_of_other_formulas": [{"formula": "Fe2Cr3O12", "space_group": "Pbcn", "share_of_atoms": 0.472, "formation_energy_eV_per_atom": -1.631, "structure_is_from": "the Materials Project"}, {"formula": "Na2Cr2O7", "space_group": "P-1", "share_of_atoms": 0.458, "formation_energy_eV_per_atom": -1.862, "structure_is_from": "the Materials Project"}, {"formula": "Fe2O3", "space_group": "R-3c", "share_of_atoms": 0.069, "formation_energy_eV_per_atom": -1.703, "structure_is_from": "the Materials Project"}], "energy_above_that_mixture_meV_per_atom": -24}, "notes_on_the_results": {"notes": ["DFT reaches this structure both by itself and after a learned potential has taken the relaxation's first steps. No distortion of lower symmetry was looked for, except any that an order of spins or orbitals brings, so the crystal may be unstable against one.", "Occupations of the d shells' natural orbitals, out of 1 for each spin, with U = 1 eV on Cr and 2.5 eV on Fe: Fe, majority 0.99 × 3, 0.98 × 2 and minority 0.25, 0.24, 0.10, 0.09, 0.08; Cr, majority 0.45, 0.44, 0.43 × 2, 0.42 and minority 0.45, 0.44 × 2, 0.43, 0.40."]}, "run_times": {"relaxation_and_ground_state": ["r²SCAN+U single point, 12 runs: from 8 s (12 atoms, 48 k-points, light settings) to 23 s (24 atoms, 25 k-points, spin-polarised, light settings) on 4 vCPUs (Intel Xeon), summing to 3.2 min.", "r²SCAN+U single point, 4 runs (spin-polarised): from 14 s (24 atoms, 24 k-points, light settings) to 26 s (24 atoms, 120 k-points) on 16 vCPUs (Intel Xeon), summing to 73 s.", "r²SCAN+U relaxation, 2 runs (12 atoms, spin-polarised): 6 s (48 k-points, 6 steps) and 13 s (64 k-points, 7 steps) on 16 vCPUs.", "r²SCAN+U single point with band energies, 2 runs (24 atoms, 120 k-points, spin-polarised): 17 s (bands at 75 k-points) and 24 s (bands at 27 k-points) on 16 vCPUs.", "Together these used 48 vCPU-minutes."]}}